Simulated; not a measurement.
{"formula": "Sc2Rh2Ga3", "space_group": "C2/m", "property": "orbital make-up of the electronic states", "method": {"name": "r²SCAN, with Löwdin's projections of the states", "program": "our DFT code", "known_error": "In our tests on 61 crystals, our DFT code and VASP agreed within 0.05 eV on a centre and 1 point on a share nine times in ten, but another choice of orbitals often changes a share by 10 to 60% of itself, and typically moves a centre by 0.1 eV, or by 0.3 for an early metal's d and 0.7 for a metal's p."}, "notes": ["Our DFT code projects the states on free atoms' orbitals, made orthogonal by Löwdin's method, and our own script averages over energy, so counts and shares are approximate.", "A shell's centre is the mean energy of the middle 80% of its filled states, over all its element's atoms, and its marks are the means around their 10% and 90% points. Its count includes its share of the bonds, so a formally empty shell has one too.", "Energies are from the Fermi level, and states are counted down to −12 eV, or −17 for Sc 3d, Ga 4s and Ga 4p. A shell may have gaps between its marks, so its centre is a mean and needn't be a level. Weight in a distant band can pull a mark far out, and the centre too.", "Densities of states are of both spins, and are converged to about 5%, except beside narrow peaks and in dips. Those at the Fermi level are averaged over about 0.1 eV, so beside a steep edge they take in its tail.", "The rest of the states lies in shells that aren't named, such as most elements' outer s, or in no orbital, as between the atoms. Most metals' empty p shells aren't projected on, so their neighbours' counts and shares take in part of that weight.", "The d shell of Sc is wide enough to take in part of the neighbours' states, so its weight in the filled states and at the Fermi level can be too high."], "structure": {"cell": {"a": 9.286, "b": 4.124, "c": 6.533, "beta": 110.71}, "sites": [["Sc", "4i", 0.3492, 0, 0.2238], ["Rh", "4i", 0.3622, 0, 0.7989], ["Ga", "2a", 0, 0, 0], ["Ga", "4i", 0.1256, 0, 0.4495]], "relaxed_in": "r²SCAN", "starting_structure": "a calculated one from the Alexandria database"}, "values": {"filled_shells": {"Sc 3d": {"electrons_per_atom": 1.7, "centre_eV": -2.24, "lower_mark_eV": -5.6, "upper_mark_eV": -0.3}, "Rh 4d": {"electrons_per_atom": 8.4, "centre_eV": -2.84, "lower_mark_eV": -4.5, "upper_mark_eV": -1.4}, "Ga 4s": {"electrons_per_atom": 1.1, "centre_eV": -7.03, "lower_mark_eV": -9.3, "upper_mark_eV": -2.4}, "Ga 4p": {"electrons_per_atom": 2.3, "centre_eV": -3.36, "lower_mark_eV": -7.3, "upper_mark_eV": -0.6}}, "states_at_the_fermi_level_per_eV_per_atom": 0.46, "mean_states_per_eV_per_atom_in_ranges_from_the_fermi_level": {"−1.5 to 0 eV": 0.52, "−0.3 to 0 eV": 0.43, "0 to 0.3 eV": 0.52, "0 to 1.5 eV": 0.52}, "shares_at_the_fermi_level_percent": {"Sc 3d": 41, "Ga 4p": 29, "Rh 4d": 16, "Ga 4s": 3, "the rest": 10}, "states_at_the_fermi_level_per_eV_per_atom_of_its_element": {"Sc 3d": 0.67, "Rh 4d": 0.26, "Ga 4s": 0.034, "Ga 4p": 0.31}}, "ground_state": {"method": "r²SCAN", "program": "our DFT code", "energy_above_hull_meV_per_atom": 54, "magnetic_order": "none"}, "notes_on_the_results": {"notes": ["Within 1.5 eV of the Fermi level the density of states, per eV and atom and averaged over about 0.1 eV, is highest (0.98) at the upper end of that range. Within 1.5 eV of the Fermi level it is lowest (0.37) at +1.10 eV."]}, "run_times": {"this_property": ["Our DFT code, r²SCAN single point with density of states (7 atoms, 600 k-points, 3,564-point k-mesh for the density of states): 44 s on 16 vCPUs (AMD EPYC)."]}}